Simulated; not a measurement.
{"formula": "CsRb2TlCl6", "space_group": "R-3", "property": "band gap", "method": {"name": "HSE06, without phonons or spin–orbit coupling, but for the values that name the coupling", "program": "dft", "known_error": "In our tests on 150 semiconductors to which it gave 1 to 4 eV, HSE06 missed the measured gap by 0.3 eV on average, and was up to about 1 eV too narrow in ionic ones."}, "notes": ["The change that spin–orbit coupling makes to the gap is from HSE06 made self-consistent with it.", "Coordinates of k are in the reciprocal axes of the conventional cell."], "values": {"band_gap_eV": 3.93, "gap_type": "indirect", "valence_top_at": "zone-boundary point k = (0.5, 0, 0.5)", "conduction_bottom_at": "Γ", "least_direct_gap_eV": 4.07, "least_direct_gap_at": "Γ", "band_gap_with_spin_orbit_eV": 3.91, "least_direct_gap_with_spin_orbit_eV": 4.06}, "structure": {"cell": {"a": 8.252, "c": 18.078}, "sites": [["Cs", "3a", 0, 0, 0], ["Rb", "6c", 0, 0, 0.2712], ["Tl", "3b", 0, 0, 0.5], ["Cl", "18f", 0.0236, 0.2687, 0.583]], "relaxed_in": "r²SCAN+rVV10", "starting_structure": "a calculated one from the Alexandria database"}, "ground_state": {"method": "r²SCAN+rVV10", "program": "dft", "energy_above_hull_meV_per_atom": 57, "band_gap_eV": 3.13, "band_gap_with_spin_orbit_eV": 3.11, "magnetic_order": "none"}, "notes_on_the_results": {"notes": ["The remaining notes are on the crystal's structure and ground state.", "The crystal's relaxation began in space group R3 with 10 atoms in the primitive cell, and ended within 0.03 Å of the higher symmetry of space group R-3."]}, "run_times": {"this_property": ["HSE06 single point with band energies, 2 runs (10 atoms, 16 k-points): 13 s (bands at 1 k-point) and 25 s (bands at 3 k-points) on 16 vCPUs (Intel Xeon).", "HSE06+SOC single point with band energies (10 atoms, 16 k-points, bands at 1 k-point): 85 s on 16 vCPUs (Intel Xeon).", "Together these used 33 vCPU-minutes."]}}